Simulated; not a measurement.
{"formula": "PuAm6O12", "space_group": "R-3", "property": "magnetic ground state among collinear orders", "method": {"name": "r²SCAN+U (U = 1 eV on Pu)", "program": "dft", "known_error": "Our tests don't give its error for the magnetic order of a compound of Np or Pu, and it can choose the wrong order, or give one to a crystal that really has none."}, "notes": ["The moments are spins alone, and a site's is that within a sphere whose radius is about 0.4 of its atom's shortest bond.", "A label such as O1 counts that element's sites, in the structure's order.", "The values with spin–orbit coupling rest on a further run, with no atom moved and the spins started along c. All the others leave it out. A small change in an actinide's spin doesn't show that the coupling matters little.", "The polarisation is averaged over about 0.1 eV.", "Nearly all the compounds of Am from which the hull is built are copies of like elements' compounds, so a missing competing phase is likelier than usual.", "A partly filled 5f shell has several states in r²SCAN, and a calculation can end in one that is up to 0.1 eV per atom above the lowest, with another gap and another ranking of the magnetic orders. In our tests against measurement, r²SCAN bound trivalent americium too weakly, by about 0.8 eV for each Am atom, and tetravalent by 0.4. So it can make americium divalent where it really isn't.", "The moments on plutonium and americium are the spins alone, without the orbital moment, which opposes the spin and is usually as large or larger. The real moments on plutonium and americium, and their order, may be quite different, or they may vanish.", "The fillings of the 5f orbitals in these states weren't compared, so some of the difference between them may not be a coupling of the spins."], "caution": "Some of these results are doubtful; see the notes after them.", "values": {"magnetic_order": "ferrimagnetic", "kind_of_order_is_decided_in_this_method": true, "net_moment_μB_per_formula_unit": 30.0, "magnetisation_T": 1.23, "site_moments_μB": {"Pu": -3.5, "Am": 5.15, "O1": -0.12, "O2": -0.03}, "spin_polarisation_at_fermi_level_percent": 100, "whole_band_gap_of_the_insulating_spin_eV": 2.26, "with_spin_orbit": {"sizes_of_spin_moments_μB": {"Pu": 3.32, "Am": 4.95}, "net_spin_moment_μB_per_formula_unit": 29.17}, "without_it_on_the_same_k_points": {"sizes_of_spin_moments_μB": {"Pu": 3.5, "Am": 5.15}, "net_spin_moment_μB_per_formula_unit": 30.0}, "list_of_orders": [{"order": "parallel spins", "energy_meV_per_magnetic_atom": 0}, {"order": "the ground state's order (spins opposed in all of the Am–Pu pairs at 3.71 Å, none of the Am–Am pairs at 3.72 Å and all of the Am–Pu pairs at 4.11 Å)", "energy_meV_per_magnetic_atom": 4.1}, {"order": "spins opposed in none of the Am–Pu pairs at 3.71 Å, 1/4 of the Am–Am pairs at 3.72 Å and half of the Am–Pu pairs at 4.11 Å", "energy_meV_per_magnetic_atom": 21}]}, "structure": {"cell": {"a": 10.189, "c": 9.508}, "sites": [["Pu", "3a", 0, 0, 0], ["Am", "18f", 0.0463, 0.2547, 0.6543], ["O", "18f", 0.0334, 0.223, 0.3997], ["O", "18f", 0.0406, 0.2125, 0.8943]], "relaxed_in": "r²SCAN+U (U = 1 eV on Pu)", "starting_structure": "a guess, made by putting other elements into another crystal's structure, with its cell estimated from like compounds, by learned potentials and a fit to DFT's volumes"}, "ground_state": {"method": "r²SCAN+U", "program": "dft", "energy_above_hull_meV_per_atom": 1}, "notes_on_the_results": {"notes": ["By their coarse meshes of k-points, the list's energies can be several meV off.", "Spins are parallel out to 3.71 Å, and opposed in all of the Am–Pu pairs at 3.73 Å and in none of the Am–Am pairs at 3.74 Å.", "This is the lowest state found from 19 collinear starts. The list's distances and energies, per Pu or Am atom, are from rougher runs with fewer k-points, on the structure relaxed from parallel spins. With the two compared states relaxed and with the full k-points, this state lies 26 meV per Pu or Am atom below parallel spins. The list leaves out further states, from +28 up.", "This order ends lower than in the list, after a relaxation that strains the crystal by up to 1.0% and shifts atoms by up to 0.07 Å.", "The electrons with a U may settle in several states, and this is the lowest that a search found in this cell.", "It is a half-metal, with its gap in the minority spin. r²SCAN puts the filled 5f levels of americium too high and the empty ones too low, which can close a gap, and then makes its magnetic order and spin polarisation unreliable. Such salts are usually insulators, so the real crystal may well have a gap.", "Spin–orbit coupling takes the ground state's density of states at the Fermi level from 0.49 to 0.61 per eV per atom."]}}